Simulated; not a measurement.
{"formula": "Fe7C3", "space_group": "Pnma", "property": "the elastic constants, and the bulk, shear and Young's moduli", "method": {"name": "small strains, starting from the crystal as relaxed in r²SCAN+D4", "program": "our DFT code", "run_in": "r²SCAN+D4", "as_run": ["Our DFT code strained the relaxed crystal, in r²SCAN+D4."], "in_general": "The cell is strained slightly along each independent direction, its atoms are relaxed, and the elastic constants are read from the stresses, in the ground state's own method and magnetic order. The moduli are Hill's means for a dense polycrystal at 0 K. They say how a perfect crystal gives at first, and nothing of when it yields or breaks. Our DFT code, VASP or ABINIT gives the forces and stresses, and our own scripts fit the constants to them. Outside our DFT code they also relax the atoms, and they correct VASP's stress for its cutoff."}, "notes": ["Our DFT code strained the relaxed crystal, in r²SCAN+D4."], "caution": "Some of these results are doubtful; see the notes after them.", "values": {"bulk_modulus_in_GPa": 254, "shear_modulus_in_GPa": 94, "Young's_modulus_in_GPa": 250}, "structure": {"cell": {"a": 4.489, "b": 6.841, "c": 11.788}, "sites": [["Fe", "4c", 0.0756, 0.25, 0.1271], ["Fe", "4c", 0.2519, 0.25, 0.9164], ["Fe", "4c", 0.2536, 0.25, 0.7043], ["Fe", "8d", 0.0719, 0.066, 0.311], ["Fe", "8d", 0.2501, 0.5656, 0.0209], ["C", "4c", 0.4717, 0.25, 0.0632], ["C", "8d", 0.0307, 0.0276, 0.8447]], "relaxed_in": "r²SCAN+D4", "starting_structure": "a calculated one from the Materials Project"}, "notes_on_the_results": {"notes": ["Elastic constants in GPa (atoms relaxed under strains of about 2%, x along a and y in the plane of a and b): C₁₁ = 373, C₁₂ = 179, C₁₃ = 181, C₂₂ = 404, C₂₃ = 190, C₃₃ = 408, C₄₄ = 101, C₅₅ = 90.7, C₆₆ = 70.2.", "A polycrystal, by Hill's mean: bulk modulus 254 GPa, shear modulus 93.7 GPa, Young's modulus 250 GPa, Poisson's ratio 0.34.", "A strain moves atoms by up to 0.07 Å, so a constant may depend on the strain's size.", "A scan of these strained cells with the program dftd4 found no sharp step in D4."]}, "run_times": {"this_calculation": ["Our DFT code, r²SCAN+D4 relaxation in a fixed cell for the elastic constants, 7 runs (40 atoms, 308 k-points, spin-polarised): from 8.4 min (3 steps) to 55 min (6 steps) on 16 vCPUs (AMD EPYC), summing to 3.1 h.", "Our DFT code, r²SCAN+D4 single point for the elastic constants (40 atoms, 308 k-points, spin-polarised): 3.1 min on 16 vCPUs (AMD EPYC).", "dftd4, D4 dispersion coefficients under strain (40 atoms): 2 s on 4 vCPUs (AMD EPYC).", "Together these used 50 vCPU-hours."]}}